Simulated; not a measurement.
{"formula": "CdIn2Te4", "space_group": "I-4", "property": "relaxed structure and ground state", "method": {"name": "optB86b-vdW", "program": "VASP 6.6.1", "in_general": "The crystal is relaxed with density functional theory in VASP, a plane-wave PAW code, using optB86b-vdW, a nonlocal van der Waals functional, with spin. DFT starts from a learned potential's guess (PET-MAD or PET-OMat) where that lies near the starting structure, and from the starting structure too where the guess goes far. A few collinear magnetic orders are tried wherever a moment survives, and the relaxation keeps the starting symmetry unless such an order lowers it. All this is at 0 K, for perfectly ordered crystals, without zero-point energy, spin–orbit coupling or a Hubbard U. VASP gives the energies, forces and stresses, and our own optimiser moves the atoms and the cell, with the stress corrected for the finite cutoff.", "caveats": ["Spin–orbit coupling, which is left out, may narrow this gap. In our tests on 257 tellurides, pooled over methods from PBE and r²SCAN to hybrids and G₀W₀, it took 0.2 eV off the gap in the median, and up to 0.6."]}, "values": {"volume_Å3_per_atom": 35.37, "density_g_per_cm3": 5.72, "formation_energy_eV_per_atom": -0.322, "band_gap_eV": 0.74, "least_direct_gap_eV": 0.74, "magnetic_order": "none"}, "structure": {"cell": {"a": 6.287, "c": 12.527}, "sites": [["Cd", "2a", 0, 0, 0], ["In", "2b", 0, 0, 0.5], ["In", "2c", 0, 0.5, 0.25], ["Te", "8g", 0.2195, 0.2777, 0.6392]], "relaxed_in": "optB86b-vdW", "starting_structure": "a measured one from the Crystallography Open Database", "before_relaxation": {"space_group": "I-4", "cell": {"a": 6.205, "c": 12.401}, "sites": [["Cd", "2a", 0, 0, 0], ["In", "2b", 0, 0, 0.5], ["In", "2c", 0, 0.5, 0.25], ["Te", "8g", 0.24, 0.26, 0.63]]}}, "measured": ["Measured at an unlisted temperature: a = 6.205 Å and c = 12.401 Å (Hahn et al., Zeitschrift für anorganische und allgemeine Chemie 279, 241, 1955; COD 1537379). The relaxed volume is 3.7% larger. In the measured cell, the relaxed fractional coordinates put every atom within 0.21 Å of its measured place."], "notes_on_the_results": {"notes": ["Relaxed CdIn₂Te₄: space group I-4, 7 atoms in the primitive cell, 35.37 Å³ per atom, 5.72 g/cm³", "Neighbours: Cd has 4 Te at 2.85 Å [CdTe₄ tetrahedron, angles 104 to 112°]. In1 has 4 Te at 2.83 Å [InTe₄ tetrahedron, angles 104 to 112°]. In2 has 4 Te at 2.84 Å [InTe₄ tetrahedron, angles 104 to 122°]. Te has 2 In at 2.83 and 2.84 Å and 1 Cd at 2.85 Å.", "Formation energy: −0.322 eV per atom, from hcp Cd (space group P6_3/mmc), tetragonal In (space group I4/mmm) and trigonal Te (space group P3_121).", "Magnetism: no moments survive from a start with parallel spins.", "Band gap (optB86b-vdW): 0.74 eV, direct, at Γ. Spin–orbit coupling, which is left out, may narrow this gap. In our tests on 257 tellurides, pooled over methods from PBE and r²SCAN to hybrids and G₀W₀, it took 0.2 eV off the gap in the median, and up to 0.6."]}, "run_times": {"this_calculation": ["VASP, optB86b-vdW single point, 2 runs (7 atoms): 41 s (16 k-points, spin-polarised, light settings) and 65 s (128 k-points) on 16 vCPUs (AMD EPYC).", "The learned potential PET-OMat, finite-difference Hessian to precondition DFT's relaxation, 2 runs (7 atoms): 6 s each on 4 vCPUs (AMD EPYC).", "VASP, optB86b-vdW relaxation, 2 runs (7 atoms): 2.0 min (36 k-points, 4 steps) and 2.2 min (75 k-points, 3 steps) on 16 vCPUs (AMD EPYC).", "VASP, optB86b-vdW single point with band energies (7 atoms, 75 k-points, bands at 123 k-points): 2.0 min on 16 vCPUs (Intel Xeon).", "Together these used 2.2 vCPU-hours."]}}